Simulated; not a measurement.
{"formula": "C12H20Ge2O2", "space_group": "P2_1/c", "property": "refractive index and optical absorption", "method": {"name": "r²SCAN+rVV10 by independent particles, moved to HSE06's gap, without excitons, local fields, phonons or spin–orbit coupling", "program": "dft", "known_error": "In our tests on three crystals of molecules or rare-gas atoms the refractive index was 6 to 9% too high, partly because their relaxed cells are denser than the measured ones."}, "notes": ["Local fields, which are strong in a molecule or a molecular ion, would lower the index most along its bonds, and can halve the birefringence, though they hardly changed a carbonate's.", "The onsets rest on HSE06's gap, which is too narrow in such crystals, and leave out excitons, which lower a real edge and so take back much of that error, or reverse it. In our two tests, that gap lay 0.3 and 0.4 eV above the measured edge of absorption.", "Coordinates of k are in the reciprocal axes of the conventional cell."], "caution": "Some of these results are doubtful; see the notes after them.", "structure": {"cell": {"a": 6.681, "b": 10.928, "c": 11.616, "beta": 121.83}, "sites": [["Ge", "4e", 0.1787, 0.2185, 0.2466], ["H", "4e", -0.0187, 0.7271, 0.605], ["H", "4e", 0.032, 0.0955, 0.5914], ["H", "4e", 0.1066, 0.6347, 0.1912], ["H", "4e", 0.2136, 0.7247, 0.7773], ["H", "4e", 0.2776, 0.5647, 0.4276], ["H", "4e", 0.2877, 0.0586, 0.7504], ["H", "4e", 0.3151, 0.1409, 0.6278], ["H", "4e", 0.479, 0.0726, 0.4246], ["H", "4e", 0.38, 0.6823, 0.1214], ["H", "4e", 0.521, 0.2242, 0.4887], ["C", "4e", 0.0659, 0.0925, 0.105], ["C", "4e", 0.0554, 0.7267, 0.2022], ["C", "4e", 0.1489, 0.5408, 0.4542], ["C", "4e", 0.2056, 0.1277, 0.6708], ["C", "4e", 0.2253, 0.0545, 0.0591], ["C", "4e", 0.4826, 0.1689, 0.4012], ["O", "4e", 0.4183, 0.1043, 0.106]], "relaxed_in": "r²SCAN+rVV10", "starting_structure": "a measured one from the Crystallography Open Database"}, "values": {"refractive_index_at_long_wavelengths": 1.68, "electronic_permittivity": 2.83, "refractive_index_at_589_nm": 1.73, "refractive_index_at_589_nm_by_polarisation": {"at 4° from c": 1.6, "along b": 1.68, "nearly perpendicular to the bc plane": 1.88}, "birefringence_at_long_wavelengths": 0.227, "birefringence_at_589_nm": 0.283, "abbe_number": null, "onset_of_direct_absorption_at_1_per_μm_eV": 3.71, "onset_above_band_gap_eV": 1.07, "onset_of_direct_absorption_at_10_per_μm_eV": 3.96, "direct_absorption_at_589_nm_per_μm": 0, "efficiency_of_an_ideal_solar_cell_0.5_μm_thick_by_direct_absorption_percent": 1.5}, "ground_state": {"method": "r²SCAN+rVV10", "program": "dft", "energy_above_hull_meV_per_atom": 193, "magnetic_order": "none"}, "notes_on_the_results": {"notes": ["Every transition is moved up by 1.21 eV, which makes the least direct gap 2.71 eV, as in HSE06. The band gap in HSE06 is 2.64 eV, and without phonons nothing is absorbed between the two.", "The transition across r²SCAN+rVV10's least direct gap, at the zone-boundary point k = (0.5, 0, 0), is forbidden or nearly so: its Kane energy 2|p|²/m is under 0.01 eV. The first transition at that point whose mean Kane energy is 1 eV or more lies 2.03 eV higher.", "Direct absorption that is under 1 per μm, but can still matter in a thick piece, begins at the least direct gap of 2.71 eV.", "Some polarisation reaches 1 per μm at 3.70 eV, but from 4.44 to 4.60 eV none does, and only at 4.81 eV do they all. The first polarisation lies nearly perpendicular to the bc plane and the last at 9° from c, 77° apart. In between, the strongest absorption falls back to 0.00 per μm, at 4.53 eV.", "Up to 10 eV, the mean ε₂, smoothed by 0.1 eV, has 5 peaks, of which the lowest in energy and the most prominent are 2.4 at 4.1 eV, 4.8 at 4.7 eV, 2.5 at 6.5 eV and 1.2 at 7.3 eV.", "The mean index rises by 0.0392 from 656 to 486 nm, for an Abbe number of 18.5, which doesn't count, since the crystal absorbs at or near those wavelengths.", "Sunlight (AM1.5G) offers 4.7 mA/cm² above the band gap of 2.64 eV, of which a film 500 nm thick on a mirror, with no reflection at its front, absorbs 0.7 by direct transitions. With only the radiative loss of a perfect absorber with that gap, a film's efficiency would be 1.5%.", "A weaker band lies below the main absorption, and the onset at 1 per μm may be either's.", "The remaining notes are on the crystal's structure and ground state.", "In our tests on crystals of molecules, so narrow a gap in r²SCAN+rVV10 was typically 25 to 40% narrower than HSE06's, which may itself be too narrow."]}, "run_times": {"this_property": ["HSE06 single point with band energies (72 atoms, 20 k-points, bands at 6 k-points): 60 s on 32 vCPUs (Intel Xeon).", "r²SCAN+rVV10 single point with independent-particle optics (72 atoms, 24 k-points, 282 bands, k·p interpolation between the k-points): 76 s on 16 vCPUs (Intel Xeon).", "r²SCAN+rVV10 single point with independent-particle optics (72 atoms, 24 k-points, 1 k-point for the optics, 93 empty bands): 38 s on 16 vCPUs (Intel Xeon).", "Together these used 62 vCPU-minutes."]}}